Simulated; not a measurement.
{"formula": "CsK2TcO4", "space_group": "I-42m", "property": "magnetic ground state among collinear orders", "method": {"name": "r²SCAN", "program": "dft", "known_error": "On insulators without a U in our tests, it told rightly whether a magnet has a net moment or is an antiferromagnet in 124 of 135, missed measured ordered moments by 0.4 μB on average, and gave an order to 9 of 22 that really have none. Its competing phases and elements may have used any of our builds. Put on one zero, their energies agreed within 0.13 meV per atom in nine of ten, but about one magnetic run in fifty ended in another state."}, "notes": ["The moments are spins alone, and a site's is that within a sphere whose radius is about 0.4 of its atom's shortest bond. That holds only a third to three quarters of a 4d or 5d ion's spin."], "caution": "Some of these results are doubtful; see the notes after them.", "structure": {"cell": {"a": 6.54, "c": 7.87}, "sites": [["Cs", "2a", 0, 0, 0], ["K", "4d", 0, 0.5, 0.25], ["Tc", "2b", 0, 0, 0.5], ["O", "8i", 0.1659, 0.1659, 0.3722]], "relaxed_in": "r²SCAN", "starting_structure": "a calculated one from the Alexandria database"}, "values": {"magnetic_order": "antiferromagnetic", "kind_of_order_is_decided_in_this_method": true, "net_moment_μB_per_formula_unit": 0.0, "site_moments_μB": {"Tc": [0.91, -0.91], "O": [0.11, -0.11]}, "list_of_orders": [{"order": "the ground state's order (spins opposed in half of the Tc–Tc pairs at 6.07 Å and all at 6.54 Å)", "energy_meV_per_magnetic_atom": -2.0}, {"order": "spins opposed in half of the Tc–Tc pairs at 6.07 Å and half at 6.54 Å", "energy_meV_per_magnetic_atom": -1.6}, {"order": "spins opposed in all of the Tc–Tc pairs at 6.07 Å and none at 6.54 Å", "energy_meV_per_magnetic_atom": -0.9}, {"order": "parallel spins", "energy_meV_per_magnetic_atom": 0}]}, "ground_state": {"method": "r²SCAN", "program": "dft", "energy_above_hull_meV_per_atom": 0}, "notes_on_the_results": {"notes": ["By their coarse meshes of k-points, the list's energies can be several meV off.", "Spins are opposed in half of the Tc–Tc pairs at 6.07 Å and in all at 6.54 Å. The spins form alternating (110) layers, 4.6 Å apart. With its spins parallel, the net moment is 2.00 μB per formula unit, which counts the spin outside the spheres too.", "This is the lowest state found from five collinear starts. The list's distances and energies, per Tc, are from rougher runs with fewer k-points, on the structure relaxed from parallel spins. With the full k-points, and relaxed only where that promised a gain, this state lies 2.0 meV per Tc below parallel spins. Relaxing this order promised next to no gain, so its structure is the one to which the parallel start relaxed. The list leaves out the state without moments, which lies at +819.", "Without a U, the gap in r²SCAN of a compound with moments on an open d shell can be several times too narrow."]}}